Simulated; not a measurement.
{"formula": "SrGa2Ge2O8", "space_group": "P2_1/c", "property": "effective masses", "method": {"name": "r²SCAN without spin–orbit coupling or phonons, as the bare bands' conductivity masses, averaged over each edge's carriers at 300 K", "program": "The DFT code and BoltzTraP2 26.3.1", "known_error": "We have no test on bands as narrow as its holes', whose masses depend strongly on the functional, and whose real carriers often hop as small polarons, while in our tests the electrons' masses of 12 semiconductors were 8% off HSE06's."}, "notes": ["A carrier's mass is the harmonic mean over directions.", "The distance to the next band is the least at one k-point, among the states within 0.1 eV of the edge.", "A density-of-states mass gives the effective density of states at 300 K, and can lie under the conductivity mass where a band isn't parabolic.", "The remaining notes are on the crystal's structure and ground state.", "The gap in r²SCAN is typically 20 to 30% too narrow, by our tests."], "values": {"electron_mass_mₑ": 0.42, "electron_masses_by_direction_mₑ": {"along b": 0.41, "across that direction": 0.42}, "electron_density_of_states_mass_mₑ": 0.41, "effective_density_of_conduction_states_at_300_K_per_cm3": 6.6e+18, "conduction_bottom_at": "Γ", "distance_to_the_next_conduction_band_eV": 1.73, "hole_mass_mₑ": 9.7, "hole_masses_by_direction_mₑ": {"at 3° from c": 4.5, "along b": 18, "at 3° from the normal to the bc plane": 31}, "hole_density_of_states_mass_mₑ": 7.0, "effective_density_of_valence_states_at_300_K_per_cm3": 4.6e+20, "valence_top_at": "Γ", "distance_to_the_next_valence_band_eV": 0.0}, "structure": {"cell": {"a": 8.592, "b": 9.694, "c": 9.214, "beta": 90.51}, "sites": [["Sr", "4e", 0.2499, 0.0869, 0.1152], ["Ga", "4e", 0.069, 0.6934, 0.0532], ["Ga", "4e", 0.4329, 0.0762, 0.7348], ["Ge", "4e", 0.0618, 0.0799, 0.7428], ["Ge", "4e", 0.4411, 0.6986, 0.0575], ["O", "4e", 0.0166, 0.0789, 0.3089], ["O", "4e", 0.0666, 0.6271, 0.6183], ["O", "4e", 0.0697, 0.1976, 0.6001], ["O", "4e", 0.2448, 0.075, 0.8292], ["O", "4e", 0.2614, 0.6348, 0.0022], ["O", "4e", 0.4243, 0.1981, 0.5843], ["O", "4e", 0.433, 0.6296, 0.6174], ["O", "4e", 0.4809, 0.0917, 0.3055]], "relaxed_in": "r²SCAN", "starting_structure": "a measured one from the Crystallography Open Database"}, "ground_state": {"method": "r²SCAN", "program": "dft", "energy_above_hull_meV_per_atom": 0, "magnetic_order": "none"}, "run_times": {"this_property": ["r²SCAN single point with band energies, 6 runs (52 atoms, 16 k-points): from 37 s (bands at 26 k-points) to 2.9 min (bands at 320 k-points) on 16 vCPUs (AMD EPYC), summing to 11 min.", "BoltzTraP2, band interpolation and Boltzmann transport (52 atoms, 15 bands, 407 irreducible k-points): 16 s on 4 vCPUs (AMD EPYC).", "Together these used 3.0 vCPU-hours."]}}